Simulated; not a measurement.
{"formula": "AgPS", "space_group": "Pnma", "property": "dielectric response", "method": {"name": "r²SCAN perturbation theory, at 0 K", "program": "dft"}, "notes": ["In our tests on crystals that have gaps under 1.5 eV and no Pb or Bi, the electronic permittivity was up to 40% off.", "The indices and the reflectance, at normal incidence, hold well below the gap and above the vibrations, and the polarisability is by Clausius and Mossotti's relation. A single permittivity is a mean over directions, and the single index and the reflectance follow from the mean electronic permittivity. The principal indices are listed lowest first, and the birefringence is their spread.", "Tensors have x along a and y in the plane of a and b, and a Born tensor is that of the atom at its site's listed position, with a row for each direction of the field.", "The listed frequencies are harmonic, at Γ and transverse, with each degenerate set given once. Stability away from Γ wasn't calculated.", "The remaining notes are on the crystal's structure and ground state.", "r²SCAN puts Cu's and Ag's filled d levels too high, so such a compound's gap is typically 0.6 to 1.1 eV too narrow, and can close."], "caution": "Some of these results are doubtful; see the notes after them.", "values": {"static_permittivity": 11.1, "electronic_permittivity": 9.09, "ionic_permittivity": 2.01, "refractive_index": 3.02, "principal_refractive_indices": [2.926, 3.039, 3.079], "birefringence": 0.153, "reflectance_below_the_gap": 0.252, "electronic_polarisability_Å3_per_formula_unit": 10.9, "static_permittivity_tensor": [[11.3, 0, 0], [0, 11.9, 0], [0, 0, 10.1]], "electronic_permittivity_tensor": [[9.24, 0, 0], [0, 9.48, 0], [0, 0, 8.56]], "born_charges_e": [{"site": "Ag", "mean": 0.93, "tensor": [[0.89, 0, 0.32], [0, 1.03, 0], [0.48, 0, 0.87]]}, {"site": "P", "mean": 0.54, "tensor": [[1.07, 0, 0.36], [0, -0.17, 0], [0.75, 0, 0.71]]}, {"site": "S", "mean": -1.47, "tensor": [[-1.96, 0, 0.63], [0, -0.87, 0], [0.77, 0, -1.58]]}], "infrared_active_frequencies_cm-1": [51, 71, 74, 116, 123, 136, 223, 229, 263, 268, 497, 520], "permittivity_that_each_adds": [0.15, 0.11, 0.22, 0.58, 0.35, 0.12, 0.04, 0.02, 0.18, 0.0, 0.17, 0.07], "other_optical_frequencies_cm-1": [16, 33, 40, 48, 61, 89, 105, 105, 130, 141, 154, 213, 214, 261, 277, 379, 383, 462, 466, 499, 512], "highest_polar_longitudinal_frequency_cm-1": 527}, "structure": {"cell": {"a": 11.992, "b": 3.541, "c": 5.878}, "sites": [["Ag", "4c", 0.1468, 0.25, 0.0913], ["P", "4c", 0.0013, 0.25, 0.3739], ["S", "4c", 0.3428, 0.25, 0.2666]], "relaxed_in": "r²SCAN", "starting_structure": "a calculated one from the Alexandria database"}, "ground_state": {"method": "r²SCAN", "program": "dft", "energy_above_hull_meV_per_atom": 35, "magnetic_order": "none"}, "notes_on_the_results": {"notes": ["The k-mesh may be coarse for the vibrations. It wasn't refined further, since a small error in their forces would change the static permittivity by under 4%.", "The least direct gap is only 0.49 eV in r²SCAN, whose gaps are usually too narrow, so the electronic permittivity and the figures that follow from it may be too large. In our tests r²SCAN's ε∞ was 7% above measurement in GaAs, but 29% in Cu₂O, whose band edge has d states.", "Of the 2.01 that the ions add to the mean permittivity, 0.58 comes from the vibration at 116 cm⁻¹ (kinetic energy 81% S and 16% Ag), 0.35 from that at 123 cm⁻¹ (50% Ag, 27% S and 23% P) and 0.22 from that at 74 cm⁻¹ (79% P and 21% Ag). The lowest vibration that adds 0.1 or more is at 51 cm⁻¹ (60% Ag, 24% P and 16% S), and adds 0.15. The polar vibrations' mean frequency, weighted by what each adds and taken over inverse squares, is 101 cm⁻¹.", "The lowest optical vibration's kinetic energy is 76% Ag and 15% S, and the highest one's 50% P and 50% S.", "The lowest frequency is too near zero to tell whether the crystal would distort, since for such a vibration a real one under 20 cm⁻¹ can't be told from an imaginary one.", "The structure's symmetry forbids piezoelectricity."], "on_the_method": {"known_error": "In our tests against measurements, in r²SCAN, electronic permittivities over 5, in transition metals' compounds, were typically 16% too high (12 crystals), and static ones under 20 in those compounds were 13% off (10, mostly measured at room temperature)."}}, "run_times": {"this_property": ["r²SCAN DFPT Γ-point phonons, permittivity and Born charges with their ground state (12 atoms, 160 k-points, further k-points of its own for the field's response): 1.7 min on 16 vCPUs (AMD EPYC)."]}}